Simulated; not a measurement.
{"material": "amorphous C₆₅H₂₁Si₁₄ at 1.864 g/cm³", "nominal_atomic_percent": {"C": 65.0, "H": 21.0, "Si": 14.0}, "how_its_cells_were_made": "Learned potentials (NEPs) cooled 6 melts of about 114 atoms (starting temperature 4000 K) at 8.8 to 140 K/ps, at the stated density. Of several coolings of each, the amorphous one of lowest energy was annealed by the learned potential PET-MAD. The amorphous ones were 5 from NEP89. VASP, in r²SCAN+rVV10 without spin, then relaxed each glass's atoms at 0 K. Springs hindered gas molecules from forming while it was hot. The density is an input. So fast a quench leaves far more dangling bonds than a real film has, and the composition may really crystallise or unmix.", "remarks": ["Some of these results are doubtful; see the notes after them."], "cell": "Number 4 of 5. One cell's values scatter about the glass's.", "atoms_in_the_cell": {"C": 74, "H": 24, "Si": 16}, "structure": {"method": "A learned potential's quench, last relaxed in r²SCAN+rVV10 by our DFT code.", "cubic_cell_side_angstrom": 10.667, "positions_angstrom": {"C": [[9.27, 6.7, 5.7], [9.04, 7.37, 9.98], [2.82, 6.78, 4.59], [9.99, 0.04, 2.63], [8.49, 5.61, 4.94], [7.56, 1.47, 8.54], [4.48, 10.04, 3.67], [5.67, 10.26, 1.65], [5.43, 4.0, 5.21], [10.42, 3.95, 1.58], [1.64, 8.56, 5.79], [8.83, 10.02, 8.56], [5.51, 6.16, 7.91], [8.99, 9.88, 10.04], [10.09, 7.41, 8.82], [6.91, 6.07, 1.39], [7.45, 5.22, 2.55], [2.31, 8.86, 9.5], [3.12, 5.56, 3.81], [6.65, 9.89, 0.75], [2.1, 7.5, 8.99], [9.54, 0.29, 0.07], [4.54, 9.58, 8.62], [2.54, 2.13, 8.47], [9.55, 1.55, 9.99], [2.6, 4.24, 3.8], [4.74, 0.78, 1.74], [6.85, 6.38, 7.5], [8.5, 8.53, 10.53], [1.0, 1.04, 1.11], [5.52, 5.42, 0.86], [0.43, 9.17, 6.28], [1.53, 3.88, 4.62], [4.24, 0.85, 3.22], [4.62, 4.97, 2.0], [6.02, 8.58, 6.89], [2.46, 9.54, 5.1], [9.93, 1.04, 3.56], [3.73, 7.78, 4.09], [10.4, 0.42, 1.29], [1.91, 7.16, 5.55], [1.98, 1.46, 4.43], [2.9, 5.24, 8.37], [0.12, 2.08, 9.74], [9.9, 0.72, 5.09], [0.84, 6.86, 9.03], [5.63, 8.02, 2.51], [7.15, 7.59, 6.94], [4.63, 7.22, 3.17], [5.34, 9.39, 2.67], [3.22, 0.35, 10.27], [9.95, 4.94, 1.02], [0.29, 10.3, 5.27], [8.02, 5.58, 3.71], [3.56, 9.16, 4.37], [1.79, 0.21, 5.23], [3.23, 3.2, 3.02], [2.3, 0.99, 1.84], [8.42, 7.91, 6.26], [7.3, 8.62, 0.79], [2.87, 1.63, 3.2], [4.18, 5.88, 2.94], [1.23, 1.6, 10.48], [2.4, 1.37, 9.75], [3.39, 9.73, 9.47], [1.28, 2.56, 4.95], [4.23, 3.61, 2.15], [4.97, 8.46, 7.98], [6.67, 7.6, 1.6], [8.33, 2.13, 9.45], [3.22, 6.61, 8.57], [8.08, 0.28, 7.94], [4.54, 7.1, 8.21], [3.36, 0.57, 1.05]], "H": [[4.42, 3.61, 5.28], [9.77, 9.66, 2.85], [1.45, 9.22, 10.07], [0.25, 9.75, 4.33], [6.94, 10.59, 10.64], [4.44, 0.99, 5.89], [5.72, 4.38, 6.18], [9.76, 3.65, 3.95], [0.92, 4.67, 5.05], [8.22, 8.64, 5.46], [1.93, 0.53, 6.27], [2.97, 1.53, 7.66], [4.73, 3.22, 7.48], [5.5, 8.38, 5.93], [10.04, 7.14, 5.06], [5.1, 10.5, 8.44], [7.9, 0.19, 6.87], [5.45, 4.84, 4.52], [1.28, 6.43, 6.03], [6.38, 9.6, 6.83], [5.23, 5.12, 7.97], [8.9, 0.35, 5.35], [5.01, 6.24, 0.35], [6.68, 1.94, 8.11]], "Si": [[5.5, 3.92, 10.23], [8.51, 5.76, 0.21], [3.79, 3.64, 8.56], [7.42, 3.25, 2.44], [1.11, 5.07, 8.43], [9.74, 8.74, 7.53], [9.69, 2.75, 2.77], [10.42, 2.34, 6.03], [6.74, 2.78, 4.63], [5.45, 2.48, 1.31], [5.35, 0.88, 4.71], [7.98, 4.89, 7.7], [7.72, 3.9, 9.7], [0.75, 2.79, 8.17], [9.94, 6.03, 7.4], [8.49, 3.81, 5.77]]}}, "density": {"method": "It's an input.", "g_per_cm3": 1.86}, "pressure": {"method": "The static pressure at that density, in r²SCAN+rVV10 by our DFT code.", "known_error": "It was within 1.5 GPa of VASP's in 19 films. It depends on the quench, and isn't a prediction of a deposited film's stress.", "gpa": -1.7}, "thermal_conductivity": {"method": "Calculated by the harmonic theory of Allen and Feldman, in r²SCAN+rVV10 without spin, by our plane-wave PAW DFT code. That relaxed the cell's atoms again at its volume, to 0.003 eV/Å, and found its force constants by perturbation theory, at 500 eV and the k-point (¼, ¼, ¼). They were interpolated to 4×4×4 wavevectors. The long-ranged forces of the Born charges are left out in this cell, where the filled and empty levels at that k-point, which may be a defect's, lie within 0.5 eV, and the levels there are smeared by 0.05 eV. A mode's diffusivity sums its couplings to the others by the heat flux, and we gave that sum's delta function a Gaussian's standard deviation of 2.2 meV, which is four spacings of the lower half of the modes. The modes have Bose–Einstein statistics, and the structure is frozen at every temperature. Anharmonicity, the long free paths of sound waves, any electrons' heat and a film's interfaces are left out.", "known_error": "It failed its check, and can read far too low. For 17 films of silicon nitride, silicon and carbon at room temperature, it gave a median 0.7 of the measured value, and 0.4 to 1.0 for eight in ten. It told them apart no better than one constant does. Hydrogenated silicon came out at a third of the measured value, and a bulk diamond-like carbon at under a tenth. Three carbon films read 0.8 to 1.5 at room temperature, and 0.4 to 0.9 at 100 K.", "at_300_k_w_per_m_k": 0.878, "along_x_y_and_z_at_300_k_w_per_m_k": [0.877, 1.12, 0.634], "by_temperature_w_per_m_k": {"100 K": 0.352, "150 K": 0.541, "200 K": 0.687, "250 K": 0.796, "300 K": 0.878, "400 K": 0.989, "500 K": 1.06, "600 K": 1.1}}, "notes_on_the_results": {"remarks": ["1 of the 6 melts ended with crystallites or stacked layers, and is left out."]}, "run_times": ["r²SCAN+rVV10 relaxation, perturbation theory and Allen–Feldman sums in our DFT code (114 atoms): 538 s on 16 vCPUs (AMD EPYC)."]}